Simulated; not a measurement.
{"formula": "TiPtCuAu", "space_group": "I-4m2", "property": "optical response and colour of a metal", "method": {"name": "r²SCAN", "program": "dft", "known_error": "In our tests on 21 metals, its reflectance near 633 nm missed the measured one by 4 percentage points in the median, but by 19 to 28 in copper, TiN and AuAl₂, and in an earlier test by 38 in VN."}, "notes": ["The spectrum is that of independent particles, without local fields or spin–orbit coupling. The free electrons' damping isn't calculated, but taken as 0.1 eV. The transitions between bands are smeared by 0.1 eV, and their lifetimes, which would smooth peaks and dips, are left out.", "A reflectance is a flat surface's at normal incidence, and the colour is that of its mirror reflection in daylight. They and ε are means over polarisations. The film is free-standing and has that mean ε, and the sunlight is AM1.5G. The sphere is far smaller than the wavelength, and a value for a range is a mean over photon energy. The dip is the lowest clear local minimum from 390 to 750 nm, and its place is only rough.", "r²SCAN puts the filled d bands of Cu and Au too high, so any transitions from them begin too low, in a true metal by some tenths of an eV.", "The lowest plasmon is taken as the first energy at which ε₁ rises through zero with an ε₂ under 2, or under 5 if that zero is sharp. The strongest peak of energy loss can lie far higher. Over 8 eV ε₁ often grazes zero, so the plasmon can be many eV wide, and another zero could have counted. Its energy hasn't been tested against measurement."], "values": {"unscreened_plasma_energy_of_free_electrons_eV": 2.17, "least_unscreened_plasma_energy_over_polarisations_eV": 1.48, "polarisation_of_plasmon_and_onset": "across c", "lowest_plasmon_eV": 21.97, "interband_onset_eV": null, "reflectance_percent": {"450 nm": 53, "550 nm": 57, "633 nm": 54, "650 nm": 54}, "permittivity_at_633_nm": {"ε1": 11, "ε2": 28}, "dip_in_reflectance": {"wavelength_nm": 440, "reflectance_percent": 52}, "interband_ε2": {"0.5 eV": 59, "0.75 eV": 42, "1 eV": 28, "1.25 eV": 24, "1.5 eV": 27, "2 eV": 27, "3 eV": 23, "5 eV": 6.8}, "colour_CIELAB": {"L*": 80, "a*": -2, "b*": 2, "C*": 3}, "sunlight_absorbed_by_an_opaque_piece_percent": 45, "daylight_through_a_10_nm_film_percent": 16, "width_of_hyperbolic_range_eV": 0.0, "absorption_of_a_small_sphere_in_water_um2_per_um3": {"400 to 700 nm": 9.0, "700 to 1350 nm": 3.9}, "mean_interband_ε2_from_800_to_2500_nm": 34}, "structure": {"cell": {"a": 3.929, "c": 7.66}, "sites": [["Ti", "2a", 0, 0, 0], ["Pt", "2c", 0, 0.5, 0.25], ["Cu", "2b", 0, 0, 0.5], ["Au", "2d", 0, 0.5, 0.75]], "relaxed_in": "r²SCAN", "starting_structure": "a calculated one from the Alexandria database"}, "ground_state": {"method": "r²SCAN", "program": "dft", "energy_above_hull_meV_per_atom": 82, "magnetic_order": "none"}, "notes_on_the_results": {"notes": ["The free electrons' plasma energy is 2.17 eV (2.4 across c and 1.5 along c). The plasmon is given for light polarised across c, where the crystal conducts best. That polarisation's ε₁ first rises through zero at 0.32 eV, but with an ε₂ of 91 that is too damped to count as a plasmon. The lowest zero that is sharp, or has little loss, is the plasmon at 21.97 eV.", "For light polarised across c, the ε₂ of the transitions between bands is already over 1 at 0.3 eV, the lowest energy that is looked at, so no onset is given. A clear window, in which it stays under 1 just above the plasmon, is looked for only where the plasmon lies under 5 eV.", "At 633 nm, by axis, ε is 7.9 + 34i across c and 17 + 15i along c. Depending on the polarisation, it reflects 59% across c and 45% along c, a contrast of 14 points.", "The absorption of a small sphere of it in water has no strong, clear peak between 0.5 and 5 eV, but rises to 78 μm² per μm³ by 5 eV. The sphere's plasmon needs ε₁ near −3.5 and a small ε₂.", "From 3.15 eV to 3.51 eV, ε₁ is negative for one polarisation and positive for another, and that is the widest of several such stretches. But to count as hyperbolic it has to be larger in size than ε₂ in both, and no such range is 0.05 eV wide. Within that stretch it comes nearest at 3.36 eV, where ε is −5.1 + 21i across c and 6.7 + 28i along c.", "The remaining notes are on the crystal's structure and ground state.", "Spin–orbit coupling takes the ground state's density of states at the Fermi level from 0.40 to 0.13 per eV per atom."]}, "run_times": {"this_property": ["r²SCAN single point with independent-particle optics (4 atoms, 972 k-points, 486-point k-mesh for the optics, 64 bands, k·p interpolation between the k-points): 37 s on 4 vCPUs (AMD EPYC)."]}}